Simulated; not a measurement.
{"formula": "Ba2Co2AlF11", "space_group": "P3_2", "property": "relaxed structure and formation energy", "method": {"name": "r²SCAN+U (U = 2.3 eV on Co)", "program": "dft", "known_error": "On oxides and halides with a U in our tests, it missed measured formation enthalpies by 0.03 eV per atom and volumes by 1% on average. Its competing phases and elements may have used any of our builds. Put on one zero, their energies agreed within 0.13 meV per atom in nine of ten, but about one magnetic run in fifty ended in another state."}, "notes": ["The hull is built from a list of measured and predicted phases of these elements, in the same method. Most of those were relaxed by a learned potential and then loosely by DFT, which in a few left the potential's cell as it was.", "The energies of the metals with a U, and of O₂, F₂ and Cl₂, each have a shift that is fitted to measured formation enthalpies.", "In our tests on fluorides of Cr and Co, the method favoured the metal's higher valence by about 0.2 eV per metal atom, which bears on the energy above the hull.", "A label such as Ba1 counts that element's sites, in the structure's order.", "The formation energy is relative to bcc Ba, Co's fitted energy, fcc Al and F₂'s fitted energy.", "In our tests on five chlorides and bromides, the gap in r²SCAN with a U was up to 1.5 eV too narrow. We have tested no fluoride, whose gap may be several eV too narrow.", "r²SCAN+U can choose the wrong magnetic order, or give one to a crystal that really has none."], "caution": "Some of these results are doubtful; see the notes after them.", "values": {"formation_energy_eV_per_atom": -3.441, "energy_above_hull_meV_per_atom": 32, "band_gap_eV": 3.85, "gap_is_direct": true, "least_direct_gap_eV": 3.85, "density_g_per_cm3": 4.78, "volume_Å3_per_atom": 13.66, "magnetic_order": "ferrimagnetic", "kind_of_order_is_decided_in_this_method": false, "net_moment_μB_per_formula_unit": 0.0, "dimensions_of_bonding": 3, "is_polar": true, "nearest_neighbours_Å": {"Al–F": 1.74, "Co–F": 1.96, "Ba–F": 2.6}, "neighbours": {"Ba1": "11 F at 2.60 to 3.30 Å [2 more F at 3.58 to 3.64 Å]", "Ba2": "11 F at 2.65 to 3.19 Å [1 more F at 3.31 Å]", "Co1 and Co2": "6 F at 1.96 to 2.24 Å", "Al": "6 F at 1.74 to 1.87 Å [AlF₆ octahedron, angles 84 to 97°]", "F1": "1 Co at 1.96 Å and 2 Ba at 2.68 and 2.72 Å", "F2": "1 Al at 1.74 Å and 1 Ba at 2.60 Å", "F3": "2 Co at 1.96 and 1.98 Å (116° apart) and 1 Ba at 2.78 Å", "F4": "1 Al at 1.82 Å, 1 Co at 2.24 Å (Al–F–Co 99°) and 2 Ba at 2.80 and 3.22 Å", "F5": "1 Al at 1.87 Å, 2 Co at 2.18 and 2.24 Å and 1 Ba at 2.92 Å", "F6": "1 Al at 1.81 Å, 1 Co at 2.05 Å (Al–F–Co 106°) and 1 Ba at 2.99 Å", "F7": "1 Al at 1.84 Å, 1 Co at 2.17 Å (Al–F–Co 125°) and 2 Ba at 2.71 and 2.85 Å", "F8": "1 Co at 1.99 Å and 3 Ba (1 at 2.65, 1 at 2.85 and 1 at 3.30 Å)", "F9": "1 Al at 1.79 Å and 3 Ba (1 at 2.70, 1 at 2.73 and 1 at 3.19 Å)", "F10": "2 Co at 2.01 and 2.02 Å (104° apart) and 2 Ba at 2.79 and 2.82 Å", "F11": "1 Co at 1.98 Å and 3 Ba (1 at 2.72, 1 at 2.80 and 1 at 2.89 Å)"}, "shortest_distances_of_other_pairs_Å": {"Co–Al": 3.09, "Co–Co": 3.17, "Ba–Co": 3.63, "Ba–Al": 3.68}, "lowest_mixture_of_other_formulas": [{"formula": "Ba3Al2F12", "space_group": "Pnnm", "share_of_atoms": 0.531, "formation_energy_eV_per_atom": -4.122, "structure_is_from": "the Materials Project"}, {"formula": "CoF2", "space_group": "P4_2/mnm", "share_of_atoms": 0.234, "formation_energy_eV_per_atom": -2.363, "structure_is_from": "the Materials Project"}, {"formula": "Ba2Co3F10", "space_group": "C2/m", "share_of_atoms": 0.234, "formation_energy_eV_per_atom": -3.114, "structure_is_from": "Alexandria"}], "energy_above_that_mixture_meV_per_atom": 32}, "structure": {"cell": {"a": 7.318, "c": 14.135}, "sites": [["Ba", "3a", 0.0159, 0.1725, 0], ["Ba", "3a", 0.5266, 0.2028, 0.802], ["Co", "3a", 0.1042, 0.4783, 0.7455], ["Co", "3a", 0.3286, 0.3138, 0.5867], ["Al", "3a", 0.1674, 0.5054, 0.2644], ["F", "3a", 0.0329, 0.1781, 0.5474], ["F", "3a", 0.0842, 0.3971, 0.1525], ["F", "3a", 0.0707, 0.7253, 0.0548], ["F", "3a", 0.0756, 0.6023, 0.6049], ["F", "3a", 0.2171, 0.564, 0.8906], ["F", "3a", 0.2288, 0.5879, 0.3865], ["F", "3a", 0.2489, 0.0084, 0.6457], ["F", "3a", 0.3099, 0.1219, 0.1128], ["F", "3a", 0.4259, 0.3911, 0.9408], ["F", "3a", 0.4141, 0.3245, 0.4498], ["F", "3a", 0.5746, 0.2008, 0.2904]], "relaxed_in": "r²SCAN+U (U = 2.3 eV on Co)", "before_relaxation": {"source": "a calculated one from the Materials Project", "space_group": "P3_2", "cell": {"a": 7.421, "c": 14.347}, "sites": [["Ba", "3a", 0.0102, 0.1677, 0], ["Ba", "3a", 0.5247, 0.2044, 0.7999], ["Co", "3a", 0.1031, 0.4676, 0.7461], ["Co", "3a", 0.3283, 0.3122, 0.581], ["Al", "3a", 0.1659, 0.5089, 0.2599], ["F", "3a", 0.0361, 0.1722, 0.5399], ["F", "3a", 0.0617, 0.4116, 0.1476], ["F", "3a", 0.0683, 0.74, 0.0471], ["F", "3a", 0.0811, 0.6121, 0.5886], ["F", "3a", 0.2129, 0.554, 0.8875], ["F", "3a", 0.2455, 0.5913, 0.3811], ["F", "3a", 0.2502, 0.0056, 0.6398], ["F", "3a", 0.3065, 0.1239, 0.1125], ["F", "3a", 0.4203, 0.3867, 0.9464], ["F", "3a", 0.4206, 0.3346, 0.4453], ["F", "3a", 0.5764, 0.1978, 0.2869]]}}, "notes_on_the_results": {"notes": ["DFT reaches this structure both by itself and after a learned potential has taken the relaxation's first steps. No distortion of lower symmetry was looked for, except any that an order of spins or orbitals brings, so the crystal may be unstable against one.", "Through its 11 F, Ba1 shares faces with 2 Ba and 1 Al, edges with 2 Ba, 4 Co and 1 Al, and corners with 3 Ba, 3 Co and 1 Al. Through its 11 F, Ba2 shares faces with 2 Ba, 1 Co and 1 Al, edges with 4 Ba and 2 Co, and corners with 1 Ba, 4 Co and 2 Al. Through its 6 F, Co1 shares edges with 3 Ba, 1 Co and 1 Al, and corners with 5 Ba, 1 Co (Co–F–Co 116°) and 1 Al. Through its 6 F, Co2 shares a face with 1 Ba, edges with 3 Ba and 1 Co, and corners with 2 Ba, 1 Co (Co–F–Co 116°) and 2 Al. Through its 6 F, Al shares faces with 2 Ba, edges with 1 Ba and 1 Co, and corners with 3 Ba and 3 Co.", "No other structure of this formula was found to lie lower.", "The magnetic order is undecided, since the lowest states are too close to rank with confidence. Its opposed Co moments are equal, as in an antiferromagnet, and it counts as ferrimagnetic only because no symmetry relates their sites.", "Occupations of the d shells' natural orbitals, out of 1 for each spin, with U = 2.3 eV on Co: Co1, majority 1.00 × 4, 0.99 and minority 1.00, 0.99, 0.11, 0.06, 0.03; Co2, majority 1.00 × 4, 0.99 and minority 1.00 × 2, 0.12, 0.06, 0.04.", "The electrons with a U may settle in several states, and this is the lowest that a search found in this cell.", "The band gap is direct, at Γ. Both edges of the gap belong to the spin of the negative moments. The conduction bands are as low at L, to within 0.01 eV."]}, "run_times": {"relaxation_and_ground_state": ["The learned potential PET-OMat, first guess at the structure, which DFT may not use (48 atoms): 16 s on 4 vCPUs (AMD EPYC).", "r²SCAN+U single point, 10 runs (48 atoms, spin-polarised): from 60 s (9 k-points, light settings) to 14 min (72 k-points) on 4 vCPUs, summing to 43 min.", "r²SCAN+U single point, 3 runs (spin-polarised): from 5 s (48 atoms, 18 k-points) to 11 s (48 atoms, 72 k-points) on one H100 GPU, summing to 24 s.", "r²SCAN+U single point, 19 runs (light settings): from 14 s (48 atoms, 32 k-points) to 1.9 min (96 atoms, 16 k-points, spin-polarised) on 16 vCPUs, summing to 23 min.", "r²SCAN+U search for the lowest filling of the orbitals (48 atoms, 4 k-points, spin-polarised, light settings): 3.8 min on 16 vCPUs (AMD EPYC).", "r²SCAN+U search for the lowest filling of the orbitals (48 atoms, 4 k-points, spin-polarised, light settings): 33 s on one H100 GPU.", "r²SCAN+U search for the lowest filling of the orbitals (48 atoms, 4 k-points, spin-polarised, light settings): 99 s on 4 vCPUs (AMD EPYC).", "r²SCAN+U relaxation (48 atoms, 18 k-points, spin-polarised, 6 steps): 2.8 min on 4 vCPUs (Intel Xeon 6975P-C).", "r²SCAN+U relaxation (48 atoms, 9 k-points, spin-polarised, 5 steps): 37 s on 16 vCPUs (AMD EPYC).", "r²SCAN+U single point with band energies (48 atoms, 72 k-points, bands at 53 k-points, spin-polarised): 10 min on 16 vCPUs (AMD EPYC 7R43).", "r²SCAN+U single point with band energies (48 atoms, 72 k-points, bands at 47 k-points, spin-polarised): 11 s on one H100 GPU.", "Together these used 13 vCPU-hours and 69 s of an H100."]}}